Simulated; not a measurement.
{"formula": "Nb4N3", "space_group": "I4/mmm", "property": "surface energy and work function", "of": {"face": "(0 0 1)", "terminations": ["Nb2N, with Nb at 2.07 Å beneath it as cut", "Nb, with 2 N at 0.08 Å beneath it as cut"]}, "method": {"name": "r²SCAN on a slab", "program": "dft", "known_error": "In our r²SCAN tests, work functions were 0.2 eV too low on average and up to 0.7 (37 faces of 16 crystals), and five elements' mean surface energies within 21% of measurement; compounds' are untested."}, "notes": ["The surface stress is rough: in our test on one face of a metal, it went from 0.8 to 1.9 N/m with the mesh and the thickness.", "The cut breaks 41.4 Nb–Nb (3.02 to 3.14 Å) and 15.5 Nb–N (2.16 to 2.24 Å) bonds per nm², for the two new faces together.", "The slab's two sides differ, so its energy and stress are their means, and any pair of numbers is in the order of the terminations.", "The slab is bare and stoichiometric. A learned potential (PET-OMat) chose its cut and starting positions, from which r²SCAN relaxed it, with its middle held. A reconstruction may have been missed, and no other thickness was tried."], "caution": "Some of these results are doubtful; see the notes after them.", "structure": {"cell": {"a": 4.394, "c": 8.622}, "sites": [["Nb", "4c", 0, 0.5, 0], ["Nb", "4e", 0, 0, 0.2596], ["N", "2a", 0, 0, 0], ["N", "4d", 0, 0.5, 0.25]], "relaxed_in": "r²SCAN", "starting_structure": "a calculated one from the Materials Project", "slab": {"atoms": 28, "thickness_A": 17.2, "surface_cell": {"a": 4.39, "b": 4.39, "gamma": 90.0}}}, "values": {"mean_surface_energy_J_per_m2": 1.82, "work_function_eV": [3.21, 2.9], "mean_tensile_surface_stress_averaged_over_directions_N_per_m": 5.6, "outer_atoms_move_out_from_slab_middle_A": [{"Nb": -0.12, "N": 0.16}, {"Nb": -0.21}]}, "ground_state": {"method": "r²SCAN", "program": "dft", "energy_above_hull_meV_per_atom": 80, "magnetic_order": "none"}, "notes_on_the_results": {"notes": ["The crystal itself has a stress across the face that comes to 0.4 N/m, so the surface stress may be off by about as much."]}, "run_times": {"this_property": ["The learned potential PET-OMat, screening and relaxations of candidate slabs, 3 runs (at most 112 atoms): from 30 s (1 face) to 2.1 min (12 faces) on 16 vCPUs, summing to 3.4 min.", "r²SCAN relaxation in a fixed cell, 4 runs (cell with vacuum): from 53 s (28 atoms, 81 k-points, 5 steps) to 7.5 min (56 atoms, 35 k-points, 6 steps) on 16 vCPUs, summing to 14 min.", "r²SCAN single point, 6 runs: from 20 s (7 atoms, 2,730 k-points) to 87 s (56 atoms, 77 k-points, cell with vacuum) on 16 vCPUs, summing to 4.5 min.", "r²SCAN single point, 2 runs (7 atoms): 26 s (2,704 k-points) and 69 s (2,873 k-points) on 4 vCPUs (AMD EPYC).", "Together these used 6.0 vCPU-hours.", "These runs were for 4 cuts of its faces together."]}}